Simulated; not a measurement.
{"formula": "SrO", "space_group": "Fm-3m", "property": "the elastic constants, and the bulk, shear and Young's moduli", "method": {"name": "small strains, starting from the crystal as relaxed in SCAN", "program": "VASP 6.6.1", "run_in": "SCAN", "as_run": ["VASP strained the relaxed crystal, in SCAN."], "in_general": "The cell is strained slightly along each independent direction, its atoms are relaxed, and the elastic constants are read from the stresses, in the ground state's own method and magnetic order. The moduli are Hill's means for a dense polycrystal at 0 K. They say how a perfect crystal gives at first, and nothing of when it yields or breaks. Our DFT code, VASP or ABINIT gives the forces and stresses, and our own scripts fit the constants to them. Outside our DFT code they also relax the atoms, and they correct VASP's stress for its cutoff."}, "notes": ["VASP strained the relaxed crystal, in SCAN."], "values": {"bulk_modulus_in_GPa": 99, "shear_modulus_in_GPa": 63, "Young's_modulus_in_GPa": 156}, "structure": {"cell": {"a": 5.142}, "sites": [["Sr", "4a", 0, 0, 0], ["O", "4b", 0.5, 0.5, 0.5]], "relaxed_in": "SCAN", "starting_structure": "a measured one from the Crystallography Open Database"}, "notes_on_the_results": {"notes": ["Elastic constants in GPa (atoms relaxed under strains of about 1%): C₁₁ = 197, C₁₂ = 49.7, C₄₄ = 56.8.", "A polycrystal, by Hill's mean: bulk modulus 99.0 GPa, shear modulus 63.1 GPa, Young's modulus 156 GPa, Poisson's ratio 0.24."]}, "run_times": {"this_calculation": ["The learned potential PET-OMat, finite-difference Hessian to precondition DFT's relaxation, 2 runs (2 atoms): 1 s each on 4 vCPUs (AMD EPYC).", "VASP, SCAN relaxation in a fixed cell for the elastic constants, 2 runs (2 atoms, 8×8×8 k-mesh, 1 step): 39 to 44 s each on 4 vCPUs (AMD EPYC).", "Together these used 5.7 vCPU-minutes."]}}